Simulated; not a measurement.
{"formula": "CaCoFeF6", "space_group": "P4_2nm", "property": "Bader charges", "method": {"name": "r²SCAN+U (U = 2.3 eV on Co and 2.5 eV on Fe), with Bader's analysis of the density", "program": "our DFT code", "known_error": "In our tests on over 100 crystals, our DFT code's and VASP's mean charges of an element differed by 0.01 e in the median, and by about 0.3 e at most, in perchlorates, where our DFT code's match a calculation with all the electrons."}, "notes": ["A Bader charge is not an oxidation state: in a salt it's usually smaller, and in an alloy it also counts how the atoms share the space.", "Our own script averages the atoms' charges, and gives any maximum of the density on a bond between two like atoms of a non-metal or metalloid to those atoms.", "The remaining notes are on the crystal's structure and ground state.", "In our tests on five chlorides and bromides, the gap in r²SCAN with a U was up to 1.5 eV too narrow. We have tested no fluoride, whose gap may be several eV too narrow.", "r²SCAN+U can choose the wrong magnetic order, or give one to a crystal that really has none."], "values": {"mean_charges_e": {"Ca": 1.69, "Co": 1.56, "Fe": 1.61, "F": -0.81}, "mean_basin_volumes_Å3": {"Ca": 11.6, "Co": 9.5, "Fe": 10.0, "F": 14.6}}, "structure": {"cell": {"a": 4.874, "c": 9.98}, "sites": [["Ca", "2a", 0, 0, 0], ["Co", "2a", 0, 0, 0.3327], ["Fe", "2a", 0, 0, 0.6671], ["F", "4c", 0.1811, 0.1811, 0.4968], ["F", "4c", 0.2054, 0.2054, 0.1775], ["F", "4c", 0.2071, 0.2071, 0.8261]], "relaxed_in": "r²SCAN+U (U = 2.3 eV on Co and 2.5 eV on Fe)", "starting_structure": "a calculated one from the Alexandria database"}, "ground_state": {"method": "r²SCAN+U", "program": "our DFT code", "energy_above_hull_meV_per_atom": 41, "magnetic_order": "ferrimagnetic"}, "run_times": {"this_property": ["Our DFT code, r²SCAN+U single point with Bader charges (18 atoms, 192 k-points, spin-polarised): 33 s on 16 vCPUs (AMD EPYC)."]}}